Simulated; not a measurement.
{"formula": "TlIBr", "space_group": "I4/mmm", "property": "Bader charges", "method": {"name": "r²SCAN+rVV10, with Bader's analysis of the density", "program": "our DFT code", "known_error": "In our tests on over 100 crystals, our DFT code's and VASP's mean charges of an element differed by 0.01 e in the median, and by about 0.3 e at most, in perchlorates, where our DFT code's match a calculation with all the electrons."}, "notes": ["A Bader charge is not an oxidation state: in a salt it's usually smaller, and in an alloy it also counts how the atoms share the space.", "Our own script averages the atoms' charges, and gives any maximum of the density on a bond between two like atoms of a non-metal or metalloid to those atoms.", "The values leave out spin–orbit coupling.", "The remaining notes are on the crystal's structure and ground state.", "The gap of a halide in r²SCAN+rVV10 is typically 25 to 35% too narrow, by our tests.", "With spin–orbit coupling a gap in r²SCAN+rVV10 is usually too narrow, so it needn't be nearer the real one than the gap without."], "values": {"mean_charges_e": {"Tl": 0.68, "I": -0.08, "Br": -0.59}, "mean_basin_volumes_Å3": {"Tl": 31.5, "I": 46.2, "Br": 33.8}}, "structure": {"cell": {"a": 4.482, "c": 22.826}, "sites": [["Tl", "4e", 0, 0, 0.1593], ["I", "4e", 0, 0, 0.4392], ["Br", "4e", 0, 0, 0.3014]], "relaxed_in": "r²SCAN+rVV10", "starting_structure": "a calculated one, made by putting other elements into a structure from the Materials Project or the Crystallography Open Database and relaxing it with the learned potential PET-OMat"}, "ground_state": {"method": "r²SCAN+rVV10", "program": "our DFT code", "energy_above_hull_meV_per_atom": 13, "magnetic_order": "none"}, "notes_on_the_results": {"notes": ["The basins leave out 3% of the cell, where the density is under 0.001 electrons per bohr³."]}, "run_times": {"this_property": ["Our DFT code, r²SCAN+rVV10 single point with Bader charges (6 atoms, 243 k-points): 15 s on 4 vCPUs (Intel Xeon)."]}}